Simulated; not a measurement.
{"material": "HfO2 with Zr on 25% of the cation sites, with the dopants filling adjacent cation planes in turn, normal to the polar phase's c axis, stress-free", "series": ["HfO2 with 8 Zr on cation sites, in a cell of 32 formula units, stress-free: the dopants' arrangement changes", "HfO2 with n Zr on cation sites, in a cell of 32 formula units, with the dopants filling adjacent cation planes in turn, normal to the polar phase's c axis, stress-free: the number n changes"], "method": "Plane-wave PAW DFT in our DFT code, with static nuclei, in a neutral periodic cell of 32 formula units, Hf24Zr8O64. Structures were searched with the learned potential PET-MAD, which also proposed the steps, and relaxed on r²SCAN+rVV10's forces at the k-point (¼, ¼, ¼). Values in r²SCAN, PBEsol and LDA are each relaxed again in that functional, on its own lattice, and HSE06's are single points on the r²SCAN+rVV10 structures. Energies, gaps and charges are taken on four k-points that include Γ, after a search for lower electronic states, which also tries spin in the main method, and in the others if the gap is narrow. A gap is between the last filled and the first empty level there, a defect's included. The smooth cutoff is centred at 570 eV, or 510 eV in HSE06. The cell's edges are free and its angles held, but for the monoclinic phase's own. The polar phase's long axis is a, its polar and spacer layers alternate along b, and its polar axis is c. Space groups are those of the pure oxides. Each phase was tested for a plateau by relaxing its atoms further, towards 0.001 eV/Å, and then its cell if they moved, and any fall of over 0.5 meV per formula unit was kept. Coordinations are Hoppe's effective ones, with their weighted bond lengths. The search for the tetragonal phase leans against forms in which Hf and Zr lose their eighth bond, and of two searches for a sevenfold phase, one that keeps it whole is preferred to one that half collapses. Two cells' levels are lined up by the mean electrostatic potential at their O atoms. There is no vibrational, surface or interface energy.", "known_errors": ["The checks against measurements give mean differences, for r²SCAN+rVV10 unless another method is named. Our marks were set beforehand. A value's is in brackets, and changes between compositions or stresses have to be within 50% of their size, with 80% going the right way.", "The polar phase's lattice constants, against measured ones of HfO2 with Ce, Y or Zr and of ZrO2: 0.6% off on 16 values (mark 1%). This met our marks.", "The HSE06 gap, against a film of Hf0.5Zr0.5O2: 6% too high on 1 value (mark 10%). This met our marks.", "The tetragonal phase's energy over the monoclinic's at 0 K, against the heats of that change in hot HfO2 and ZrO2: 28% too high on 2 values (mark 30%); the change is 98% off. This missed our marks.", "Whether the dopants with which one lab found a high remanent polarisation (Y, La, Sr, Ba, Nd, Sm and Er) favour polar over monoclinic HfO2, at 6.25%, more than those with a low one (Al, Ga, In, Mg, Co and Ni): 42 of 42 pairs go the right way. This met our marks. The order within either group wasn't tested.", "Which way HfO2's phases move with more Y, Sr, Ba, Mg or Ce, against experiment: 5 of 6 go the right way. This met our marks. The wrong one is Mg's.", "Other dopants weren't checked, nor the effects of vacancies or strain.", "VASP's r²SCAN+rVV10 differs by 6% on 23 energies (of 36 meV per formula unit on average).", "In undoped crystals, on 33 energies (of 47 meV per formula unit on average), the differences from the RPA are 6% for r²SCAN+rVV10, 33% for r²SCAN, 13% for PBEsol, 35% for LDA and 50% for HSE06.", "A doped cell's stress-free phases are searched twice, the second time harder. So a lower form may remain.", "Another quasi-random arrangement of the dopants changed 84 energies between phases by 24% on average, and 28 meV per formula unit at most."], "energy_over_the_polar_phase_meV_per_formula_unit": {"monoclinic (P2₁/c)": {"r²SCAN+rVV10": -41.4, "r²SCAN": -58.6, "PBEsol": -58.4, "LDA": -46.7, "HSE06": -67.3, "methods_agree_on_the_sign": "yes"}, "antipolar orthorhombic (Pbca)": {"r²SCAN+rVV10": -18.2, "r²SCAN": -14.5, "PBEsol": -15.3, "LDA": -17.2, "HSE06": -11.9, "methods_agree_on_the_sign": "yes"}, "tetragonal (P4₂/nmc)": {"r²SCAN+rVV10": 67.8, "r²SCAN": 69.7, "PBEsol": 63.1, "LDA": 53.9, "HSE06": 66.1, "methods_agree_on_the_sign": "yes"}, "non-polar orthorhombic (Pbcn)": {"r²SCAN+rVV10": 77.2, "r²SCAN": 33.4, "PBEsol": 74.1, "LDA": 133.7, "HSE06": 7.3, "methods_agree_on_the_sign": "yes"}}, "lowest_of_these": {"r²SCAN+rVV10": "monoclinic", "r²SCAN": "monoclinic", "PBEsol": "monoclinic", "LDA": "monoclinic", "HSE06": "monoclinic"}, "changes": {"from": "HfO2 with Zr on 25% of the cation sites, stress-free", "the polar phase's own energy, in meV per formula unit": {"r²SCAN+rVV10": -0.2, "r²SCAN": -0.2, "PBEsol": -0.2, "LDA": -0.2, "HSE06": -0.2, "methods_agree_on_the_sign": "too close to tell"}, "the monoclinic (P2₁/c) phase's energy over the polar phase's, in meV per formula unit": {"r²SCAN+rVV10": 0.0, "r²SCAN": 0.1, "PBEsol": 0.1, "LDA": 0.1, "HSE06": 0.2, "methods_agree_on_the_sign": "too close to tell"}, "the antipolar orthorhombic (Pbca) phase's energy over the polar phase's, in meV per formula unit": {"r²SCAN+rVV10": 0.1, "r²SCAN": 0.0, "PBEsol": 0.0, "LDA": 0.0, "HSE06": 0.0, "methods_agree_on_the_sign": "too close to tell"}, "the tetragonal (P4₂/nmc) phase's energy over the polar phase's, in meV per formula unit": {"r²SCAN+rVV10": 0.3, "r²SCAN": 0.2, "PBEsol": 0.2, "LDA": 0.2, "HSE06": 0.5, "methods_agree_on_the_sign": "too close to tell"}, "the non-polar orthorhombic (Pbcn) phase's energy over the polar phase's, in meV per formula unit": {"r²SCAN+rVV10": -0.3, "r²SCAN": -0.4, "PBEsol": -0.2, "LDA": -0.3, "HSE06": -0.1, "methods_agree_on_the_sign": "too close to tell"}, "the polar phase's gap, in eV": {"r²SCAN+rVV10": -0.08, "r²SCAN": -0.08, "PBEsol": -0.07, "LDA": -0.07, "HSE06": -0.09, "methods_agree_on_the_sign": "yes"}, "the polar phase's last filled and first empty levels, in eV": {"HSE06": [0.0, -0.09]}}, "phases": {"polar orthorhombic (Pca2₁)": {"search": "PET-MAD relaxed 3 starts, of which 3 kept this phase, and r²SCAN+rVV10 refined 2.", "r²SCAN+rVV10": {"a_b_c_A": [5.24, 5.029, 5.053], "volume_per_cation_site_A3": 33.3, "by_element": {"Zr": {"coordination": 6.8, "bond_A": 2.145, "bader_charge_e": 2.69}, "Hf": {"coordination": 6.8, "bond_A": 2.133, "bader_charge_e": 2.73}, "O": {"coordination": 3.4, "bond_A": 2.134, "bader_charge_e": -1.36}}, "mean_anion_shifts_from_fluorite_A": {"tetragonal_along_a": 0.352, "polar_along_c": 0.286, "antipolar_along_c": 0.284}, "rms_shift_from_the_pure_phase_A": 0.03}, "r²SCAN": {"a_b_c_A": [5.257, 5.04, 5.069]}, "PBEsol": {"a_b_c_A": [5.235, 5.026, 5.049]}, "LDA": {"a_b_c_A": [5.19, 4.987, 5.006]}, "gap_eV": {"r²SCAN+rVV10": 4.59, "r²SCAN": 4.59, "PBEsol": 4.05, "LDA": 4.07, "HSE06": 5.73}}, "monoclinic (P2₁/c)": {"search": "PET-MAD relaxed 3 starts, of which 3 kept this phase, and r²SCAN+rVV10 refined 2.", "r²SCAN+rVV10": {"a_b_c_A": [5.267, 5.099, 5.196], "angles_deg": [90.0, 90.0, 99.2], "volume_per_cation_site_A3": 34.44, "by_element": {"Zr": {"coordination": 6.7, "bond_A": 2.139, "bader_charge_e": 2.69}, "Hf": {"coordination": 6.7, "bond_A": 2.127, "bader_charge_e": 2.72}, "O": {"coordination": 3.4, "bond_A": 2.131, "bader_charge_e": -1.36}}}, "r²SCAN": {"a_b_c_A": [5.303, 5.123, 5.193], "angles_deg": [90.0, 90.0, 99.5]}, "PBEsol": {"a_b_c_A": [5.28, 5.106, 5.183], "angles_deg": [90.0, 90.0, 99.6]}, "LDA": {"a_b_c_A": [5.221, 5.057, 5.152], "angles_deg": [90.0, 90.0, 99.5]}, "gap_eV": {"r²SCAN+rVV10": 4.4, "r²SCAN": 4.39, "PBEsol": 3.81, "LDA": 3.8, "HSE06": 5.5}, "last_filled_and_first_empty_levels'_shifts_from_the_polar_phase_eV": {"HSE06": [0.03, -0.2]}}, "antipolar orthorhombic (Pbca)": {"search": "PET-MAD relaxed 3 starts, of which 3 kept this phase, and r²SCAN+rVV10 refined 2.", "r²SCAN+rVV10": {"a_b_c_A": [5.229, 5.002, 5.057], "volume_per_cation_site_A3": 33.06, "by_element": {"Zr": {"coordination": 6.8, "bond_A": 2.147, "bader_charge_e": 2.69}, "Hf": {"coordination": 6.9, "bond_A": 2.135, "bader_charge_e": 2.73}, "O": {"coordination": 3.5, "bond_A": 2.136, "bader_charge_e": -1.36}}}, "r²SCAN": {"a_b_c_A": [5.239, 5.016, 5.071]}, "PBEsol": {"a_b_c_A": [5.226, 4.998, 5.052]}, "LDA": {"a_b_c_A": [5.185, 4.958, 5.009]}, "gap_eV": {"r²SCAN+rVV10": 4.58, "r²SCAN": 4.55, "PBEsol": 4.01, "LDA": 4.04, "HSE06": 5.72}, "last_filled_and_first_empty_levels'_shifts_from_the_polar_phase_eV": {"HSE06": [-0.12, -0.14]}}, "tetragonal (P4₂/nmc)": {"search": "PET-MAD relaxed 3 starts, of which 3 kept this phase, and r²SCAN+rVV10 refined 2.", "r²SCAN+rVV10": {"a_b_c_A": [5.184, 5.055, 5.055], "volume_per_cation_site_A3": 33.12, "by_element": {"Zr": {"coordination": 6.8, "bond_A": 2.158, "bader_charge_e": 2.7}, "Hf": {"coordination": 6.6, "bond_A": 2.138, "bader_charge_e": 2.74}, "O": {"coordination": 3.3, "bond_A": 2.143, "bader_charge_e": -1.36}}, "rms_shift_from_the_pure_phase_A": 0.01, "share_of_Hf_and_Zr_with_eight_bonds_of_those_that_vacancies_allow": 1}, "r²SCAN": {"a_b_c_A": [5.207, 5.067, 5.067]}, "PBEsol": {"a_b_c_A": [5.171, 5.051, 5.05]}, "LDA": {"a_b_c_A": [5.104, 5.011, 5.01]}, "gap_eV": {"r²SCAN+rVV10": 4.98, "r²SCAN": 5.0, "PBEsol": 4.38, "LDA": 4.29, "HSE06": 6.12}, "last_filled_and_first_empty_levels'_shifts_from_the_polar_phase_eV": {"HSE06": [-0.19, 0.2]}}, "non-polar orthorhombic (Pbcn)": {"search": "PET-MAD relaxed 3 starts, of which 3 kept this phase, and r²SCAN+rVV10 refined 2.", "r²SCAN+rVV10": {"a_b_c_A": [5.707, 4.924, 5.207], "volume_per_cation_site_A3": 36.58, "by_element": {"Zr": {"coordination": 5.8, "bond_A": 2.095, "bader_charge_e": 2.71}, "Hf": {"coordination": 5.9, "bond_A": 2.082, "bader_charge_e": 2.74}, "O": {"coordination": 2.9, "bond_A": 2.085, "bader_charge_e": -1.37}}}, "r²SCAN": {"a_b_c_A": [5.737, 4.925, 5.226]}, "PBEsol": {"a_b_c_A": [5.707, 4.924, 5.201]}, "LDA": {"a_b_c_A": [5.63, 4.907, 5.146]}, "gap_eV": {"r²SCAN+rVV10": 5.26, "r²SCAN": 5.19, "PBEsol": 4.66, "LDA": 4.73, "HSE06": 6.4}, "last_filled_and_first_empty_levels'_shifts_from_the_polar_phase_eV": {"HSE06": [-0.42, 0.25]}}}, "r²SCAN+rVV10_structure_of_the_polar_phase": {"cell_A": [[10.481, 0.0, 0.0], [0.0, 10.058, 0.0], [0.0, 0.0, 10.107]], "fractional_positions": {"Zr": "0.0154 0.0084 0.9999; 0.0154 0.5084 0.9999; 0.2655 0.2416 0.9999; 0.2655 0.7416 0.9999; 0.5154 0.0084 0.9999; 0.5154 0.5084 0.9999; 0.7655 0.2416 0.9999; 0.7655 0.7416 0.9999", "Hf": "0.0166 0.0087 0.5001; 0.9842 0.2411 0.2508; 0.9838 0.2410 0.7491; 0.0166 0.5087 0.5001; 0.9842 0.7411 0.2508; 0.9838 0.7410 0.7491; 0.2341 0.0088 0.2508; 0.2337 0.0089 0.7492; 0.2666 0.2414 0.5001; 0.2341 0.5088 0.2508; 0.2337 0.5089 0.7491; 0.2666 0.7414 0.5001; 0.5166 0.0087 0.5001; 0.4842 0.2412 0.2508; 0.4838 0.2410 0.7491; 0.5166 0.5087 0.5001; 0.4842 0.7411 0.2508; 0.4838 0.7410 0.7491; 0.7341 0.0088 0.2508; 0.7337 0.0089 0.7491; 0.7667 0.2414 0.5001; 0.7341 0.5088 0.2508; 0.7337 0.5089 0.7492; 0.7666 0.7414 0.5001", "O": "0.1334 0.1445 0.1264; 0.1175 0.1450 0.3757; 0.1331 0.1452 0.6248; 0.1165 0.1449 0.8741; 0.0680 0.4094 0.1822; 0.1846 0.4109 0.4320; 0.0660 0.4109 0.6812; 0.1859 0.4120 0.9304; 0.1334 0.6445 0.1264; 0.1175 0.6450 0.3756; 0.1331 0.6452 0.6248; 0.1165 0.6449 0.8741; 0.0680 0.9094 0.1822; 0.1846 0.9109 0.4320; 0.0660 0.9109 0.6812; 0.1859 0.9120 0.9304; 0.3833 0.1055 0.1264; 0.3675 0.1050 0.3756; 0.3831 0.1048 0.6248; 0.3665 0.1051 0.8740; 0.3181 0.3406 0.1823; 0.4346 0.3390 0.4320; 0.3160 0.3391 0.6813; 0.4360 0.3380 0.9303; 0.3833 0.6055 0.1264; 0.3675 0.6051 0.3756; 0.3831 0.6048 0.6248; 0.3665 0.6051 0.8740; 0.3181 0.8406 0.1823; 0.4346 0.8390 0.4320; 0.3160 0.8391 0.6813; 0.4360 0.8380 0.9303; 0.6334 0.1445 0.1264; 0.6175 0.1450 0.3756; 0.6331 0.1452 0.6248; 0.6165 0.1449 0.8741; 0.5680 0.4094 0.1822; 0.6846 0.4109 0.4320; 0.5660 0.4109 0.6812; 0.6859 0.4120 0.9304; 0.6334 0.6445 0.1264; 0.6175 0.6450 0.3757; 0.6331 0.6452 0.6248; 0.6165 0.6449 0.8741; 0.5680 0.9094 0.1822; 0.6846 0.9109 0.4320; 0.5660 0.9109 0.6812; 0.6859 0.9120 0.9304; 0.8833 0.1055 0.1264; 0.8675 0.1050 0.3756; 0.8831 0.1048 0.6248; 0.8665 0.1051 0.8740; 0.8181 0.3406 0.1823; 0.9346 0.3390 0.4320; 0.8160 0.3391 0.6813; 0.9360 0.3380 0.9303; 0.8833 0.6055 0.1264; 0.8675 0.6050 0.3756; 0.8831 0.6048 0.6248; 0.8665 0.6051 0.8740; 0.8181 0.8406 0.1823; 0.9346 0.8390 0.4320; 0.8160 0.8391 0.6813; 0.9360 0.8380 0.9303"}}, "run_times": ["one phase's search with PET-MAD, and its r²SCAN+rVV10 relaxations in our DFT code, 10 runs (96 atoms): 72 to 222 s each on 8 vCPUs (AMD EPYC, Intel Xeon).", "tighter r²SCAN+rVV10 relaxations of the phases in our DFT code, 5 runs (96 atoms): 76 to 222 s each on 8 vCPUs (AMD EPYC, Intel Xeon).", "r²SCAN+rVV10 single points in our DFT code, with a search for lower electronic states and Bader charges (96 atoms): 1,994 s on 8 vCPUs (AMD EPYC).", "the phases, bands and saddle relaxed again in r²SCAN, in our DFT code, with steps from PET-MAD (96 atoms): 2,827 s on 8 vCPUs (Intel Xeon).", "tighter r²SCAN relaxations of the phases in our DFT code (96 atoms): 772 s on 8 vCPUs (Intel Xeon).", "r²SCAN single points in our DFT code, with a search for lower electronic states (96 atoms): 615 s on 8 vCPUs (AMD EPYC).", "the phases, bands and saddle relaxed again in PBEsol, in our DFT code, with steps from PET-MAD (96 atoms): 1,640 s on 8 vCPUs (AMD EPYC).", "tighter PBEsol relaxations of the phases in our DFT code (96 atoms): 212 s on 8 vCPUs (AMD EPYC).", "PBEsol single points in our DFT code, with a search for lower electronic states (96 atoms): 585 s on 8 vCPUs (Intel Xeon).", "the phases, bands and saddle relaxed again in LDA, in our DFT code, with steps from PET-MAD (96 atoms): 2,092 s on 8 vCPUs (AMD EPYC).", "tighter LDA relaxations of the phases in our DFT code (96 atoms): 176 s on 8 vCPUs (AMD EPYC).", "LDA single points in our DFT code, with a search for lower electronic states (96 atoms): 134 s on 8 vCPUs (AMD EPYC).", "HSE06 single points in our DFT code, with a search for lower electronic states (96 atoms): 4,780 s on 16 vCPUs (Intel Xeon).", "r²SCAN+rVV10 single points in our DFT code, with a search for lower electronic states (96 atoms): 339 s on 8 vCPUs (Intel Xeon).", "HSE06 single points in our DFT code, with a search for lower electronic states (96 atoms): 78 s on one H100."]}